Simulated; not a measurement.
{"formula": "LaYF6", "space_group": "P4_2/m", "property": "orbital make-up of the electronic states", "method": {"name": "r²SCAN, with Löwdin's projections of the states", "program": "our DFT code", "known_error": "In our tests on 61 crystals, our DFT code and VASP agreed within 0.05 eV on a centre and 1 point on a share nine times in ten, but another choice of orbitals often changes a share by 10 to 60% of itself, and typically moves a centre by 0.1 eV, or by 0.3 for an early metal's d and 0.7 for a metal's p."}, "notes": ["Our DFT code projects the states on free atoms' orbitals, made orthogonal by Löwdin's method, and our own script averages over energy, so counts and shares are approximate.", "A shell's centre is the mean energy of the middle 80% of its filled states, over all its element's atoms, and its marks are the means around their 10% and 90% points. Its count includes its share of the bonds, so a formally empty shell has one too.", "What a shell has below the lowest energy that is counted, as in the 2s bands of N, O and F, is left out, so its count can be short.", "Energies are from the valence-band top, and states are counted down to −12 eV. A shell may have gaps between its marks, so its centre is a mean and needn't be a level. Weight in a distant band can pull a mark far out, and the centre too.", "The shares of the highest filled and the lowest empty state are means over any states that are degenerate with them. Those within 0.3 eV can differ, since a flatter band nearby can outweigh that state.", "The rest of the states lies in shells that aren't named, such as most elements' outer s, or in no orbital, as between the atoms. Most metals' empty p shells aren't projected on, so their neighbours' counts and shares take in part of that weight.", "The d shells of La and Y are wide enough to take in part of the neighbours' states, so their weight in the filled states can be too high.", "The f shell of La is empty in the free atom, so its count is mixed in from other states, and its weight in the filled states depends much on the projection.", "r²SCAN puts the empty f levels of La too low, so their share of the lowest empty states can be too high.", "The remaining notes are on the crystal's structure and ground state.", "The gap of a halide in r²SCAN is typically 25 to 35% too narrow, by our tests."], "structure": {"cell": {"a": 5.408, "c": 7.967}, "sites": [["La", "2a", 0, 0, 0], ["Y", "2f", 0.5, 0.5, 0.25], ["F", "4j", 0.3035, 0.3569, 0], ["F", "8k", 0.1773, 0.2735, 0.3122]], "relaxed_in": "r²SCAN", "starting_structure": "a calculated one from the Alexandria database"}, "values": {"filled_shells": {"La 5d": {"electrons_per_atom": 0.8, "centre_eV": -1.97, "lower_mark_eV": -2.6, "upper_mark_eV": -0.8}, "La 4f": {"electrons_per_atom": 0.2, "centre_eV": -1.08, "lower_mark_eV": -2.1, "upper_mark_eV": -0.3}, "Y 4d": {"electrons_per_atom": 0.9, "centre_eV": -1.91, "lower_mark_eV": -2.6, "upper_mark_eV": -0.7}, "F 2p": {"electrons_per_atom": 5.5, "centre_eV": -1.14, "lower_mark_eV": -2.4, "upper_mark_eV": -0.2}}, "shares_within_0.3_eV_of_the_valence_band_top_percent": {"F 2p": 98, "the rest": 1}, "shares_within_0.3_eV_of_the_conduction_band_bottom_percent": {"La 4f": 98, "F 2p": 1}, "shares_of_the_highest_filled_state_percent": {"F 2p": 98, "La 4f": 1, "the rest": 1}, "shares_of_the_lowest_empty_state_percent": {"La 4f": 99, "F 2p": 1}}, "ground_state": {"method": "r²SCAN", "program": "our DFT code", "energy_above_hull_meV_per_atom": 92, "magnetic_order": "none"}, "run_times": {"this_property": ["Our DFT code, r²SCAN single point with density of states (16 atoms, 100 k-points, 700-point k-mesh for the density of states): 16 s on 16 vCPUs (AMD EPYC)."]}}